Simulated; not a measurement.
{"formula": "AgCuGa2O4", "space_group": "P-6m2", "property": "vacancy", "of": {"defect": "Ag vacancy", "charge": 0}, "method": {"name": "r²SCAN supercell, relaxed in a fixed cell", "program": "dft", "known_error": "In 25 pure metals the vacancy's energy was 0.3 eV from the measured one on average and up to 1.1 eV off, and five vacancies other than O's in compounds with a gap were 0.2 to 1.1 eV too low; no alloy or metallic compound was checked, and of magnetic compounds only two oxides, whose O vacancies were 0.3 and 0.9 eV too high."}, "notes": ["It is in a supercell of 96 atoms that repeats every 10.3 Å.", "Only the neutral defect was calculated, though in a crystal with a gap a charged one may cost less.", "The remaining notes are on the crystal's structure and ground state.", "r²SCAN binds monovalent Cu in oxides too weakly against divalent Cu and the metal, by about 0.1 eV for each Cu atom in our test against measurement. So it makes Cu₂O unstable against CuO and Cu, though the real one is stable.", "r²SCAN puts Cu's and Ag's filled d levels too high, so such a compound's gap is typically 0.8 to 1.5 eV too narrow, and can close."], "caution": "Some of these results are doubtful; see the notes after them.", "structure": {"cell": {"a": 2.976, "c": 11.924}, "sites": [["Ag", "1a", 0, 0, 0], ["Cu", "1d", "1/3", "2/3", 0.5], ["Ga", "2i", "2/3", "1/3", 0.2605], ["O", "2g", 0, 0, 0.1763], ["O", "2h", "1/3", "2/3", 0.3449]], "relaxed_in": "r²SCAN", "starting_structure": "a calculated one from the Open Quantum Materials Database"}, "values": {"formation_energy_with_its_atom_put_in_its_element_eV": 0.23, "the_same_with_no_atom_moved_eV": 0.46, "element_as": "fcc Ag (space group Fm-3m)", "change_of_net_moment_muB": null}, "ground_state": {"method": "r²SCAN", "program": "dft", "energy_above_hull_meV_per_atom": 31, "magnetic_order": "none"}, "notes_on_the_results": {"notes": ["In the unrelaxed cell, electrons or holes crowd the bands, for which our own rough estimate has taken 0.56 eV off. Without such corrections, relaxing gains 0.40 eV.", "Relaxing moves the nearest atoms: 2 O by 0.02 Å outwards.", "It has no moment in this cell, where both spins share an odd number of electrons equally, though a lone vacancy would have at least one unpaired. A state with 1.0 μB lies 0.06 eV lower in this cell. It was set aside, since it lies higher once each has its estimated correction for band filling. That estimate is rough for such a vacancy, so its moment is unsure. The crystal's gap in r²SCAN is 0.60 eV, and the vacancy leaves 1.0 holes in the valence band or near it. Electrons or holes crowd the band of so small a cell, and an estimate of that, 0.40 eV, has been taken off the energy. Even so, the vacancy's energy can lie 0.5 eV from a lone one's.", "Many real oxides, nitrides and halides trap a hole on one or two anions beside a cation's vacancy, and a functional without exact exchange tends to spread it. So such a vacancy's empty levels may lie much deeper in the gap, and nothing here shows that it is a shallow acceptor.", "A learned potential (PET-OMat) gave DFT its first guess, and found no other low minimum by pushing the atoms around this vacancy.", "The crystal lies above a mixture that has elemental Ag, so Ag's chemical potential in it may be above the element's, which would raise the energy by as much."]}, "run_times": {"this_property": ["The learned potential PET-OMat, relaxations of a supercell with a vacancy (95 atoms, 1 defect position): 61 s on 16 vCPUs (AMD EPYC).", "r²SCAN relaxation in a fixed cell, 3 runs (18 k-points): from 46 s (95 atoms, 5 steps) to 69 s (95 atoms, spin-polarised, 2 steps) on 16 vCPUs (AMD EPYC), summing to 2.9 min.", "r²SCAN single point, 4 runs (95 atoms): from 30 s (18 k-points) to 65 s (18 k-points, spin-polarised) on 16 vCPUs (AMD EPYC), summing to 3.5 min.", "r²SCAN single point, 2 runs (8 atoms): 10 s (216 k-points) and 15 s (768 k-points) on 4 vCPUs (AMD EPYC).", "Together these used 2.0 vCPU-hours.", "Its runs, timed or not, include those on the perfect crystal, but not any shared ones behind its element's energy."]}}